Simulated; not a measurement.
{"formula": "Ca4GeP4", "space_group": "P4_2/nmc", "property": "Seebeck coefficient against doping and temperature", "of": {"carriers": "holes"}, "method": {"name": "Boltzmann equation at a constant relaxation time, on r²SCAN's bands with spin–orbit coupling", "program": "The DFT code and BoltzTraP2 26.3.1", "known_error": "In our tests on 18 doped crystals with gaps under 1 eV in r²SCAN, it missed 76 measured coefficients by 24 μV/K in the median, and nine in ten by under 100. Our checks add no k-points between the lines that a note describes, so a value can occasionally be off by several times what they show, above all where many bands cross near an edge, as in a supercell."}, "notes": ["The undoped values hang on the gap, and the coefficient above all on the assumption that electrons and holes have the same relaxation time. At 300 K they hold only for a perfect crystal, since a real one's defects can outnumber so few carriers.", "Each mass is that of one parabolic band with as many holes and the same conductivity or Seebeck coefficient. Those are of the holes alone, and count the undoped crystal's own among them.", "The values without an axis are for grains of all orientations side by side.", "While one sign of carrier conducts, the coefficient depends on how the relaxation time changes with energy, and not on its length. The second set of values has scattering in proportion to the density of states, which in doped crystals missed measurements by more, nearly always falling short, and sometimes had the wrong sign.", "The highest power factor is sought among the dopings of 10¹⁷ to 10²¹ per cm³ that give the coefficient the carriers' own sign, and leave the Fermi level within 0.5 eV of the gap.", "Doping only moves the Fermi level in the static crystal's bands, which is crude at 10²¹ per cm³. Phonon drag and polarons are left out, and whether the crystal can be so doped or so heated isn't calculated."], "caution": "Some of these results are doubtful; see the notes after them.", "structure": {"origin_choice": 2, "cell": {"a": 8.295, "c": 6.191}, "sites": [["Ca", "8g", 0.25, 0.0184, 0.5696], ["Ge", "2a", 0.75, 0.25, 0.75], ["P", "8g", 0.25, 0.517, 0.0369]], "relaxed_in": "r²SCAN", "starting_structure": "a calculated one from the Alexandria database"}, "values": {"net_doping_per_cm3": [1e+18, 1e+19, 1e+20, 1e+21], "seebeck_coefficient_microvolt_per_K": {"300 K": [569, 372, 188, 58], "600 K": [42, 426, 273, 111], "900 K": [-85, 63, 307, 148]}, "seebeck_coefficient_with_scattering_by_density_of_states_microvolt_per_K": {"300 K": [498, 306, 137, 12], "600 K": [-329, 208, 206, 45], "900 K": [-268, -247, 147, 80]}, "seebeck_coefficient_by_axis_microvolt_per_K": {"a": {"300 K": [567, 371, 186, 57], "600 K": [64, 427, 271, 107], "900 K": [-70, 78, 305, 143]}, "c": {"300 K": [582, 385, 196, 63], "600 K": [-64, 422, 288, 132], "900 K": [-145, -5, 322, 174]}}, "conductivity_over_relaxation_time_1e18_per_ohm_m_s": {"300 K": [0.026, 0.26, 2.6, 23], "600 K": [0.096, 0.26, 2.4, 21], "900 K": [0.69, 0.64, 2.1, 18]}, "conductivity_over_relaxation_time_by_axis_1e18_per_ohm_m_s": {"a": {"300 K": [0.035, 0.35, 3.4, 29], "600 K": [0.12, 0.33, 3.1, 26], "900 K": [0.83, 0.79, 2.7, 22]}, "c": {"300 K": [0.0099, 0.099, 1.0, 9.7], "600 K": [0.049, 0.11, 1.0, 9.5], "900 K": [0.4, 0.35, 0.99, 9.0]}}, "undoped_seebeck_coefficient_microvolt_per_K": {"300 K": -231, "600 K": -122, "900 K": -100}, "undoped_seebeck_coefficient_with_scattering_by_density_of_states_microvolt_per_K": {"300 K": -639, "600 K": -363, "900 K": -268}, "undoped_seebeck_coefficient_by_axis_microvolt_per_K": {"a": {"300 K": -197, "600 K": -102, "900 K": -86}, "c": {"300 K": -396, "600 K": -211, "900 K": -158}}, "undoped_conductivity_over_relaxation_time_1e18_per_ohm_m_s": {"300 K": 0.00066, "600 K": 0.1, "900 K": 0.7}, "undoped_conductivity_over_relaxation_time_by_axis_1e18_per_ohm_m_s": {"a": {"300 K": 0.00082, "600 K": 0.13, "900 K": 0.85}, "c": {"300 K": 0.00034, "600 K": 0.056, "900 K": 0.41}}, "undoped_carriers_of_each_sign_per_cm3": {"300 K": 8300000000000000.0, "600 K": 1.3e+18, "900 K": 9.8e+18}, "fermi_level_below_the_valence_band_top_eV": {"300 K": [-0.1, -0.04, 0.03, 0.19], "600 K": [-0.23, -0.14, -0.02, 0.16], "900 K": [-0.27, -0.24, -0.09, 0.13]}, "conductivity_mass_in_electron_masses": {"300 K": [1.1, 1.1, 1.1, 1.2], "600 K": [1.2, 1.2, 1.2, 1.4], "900 K": [1.3, 1.3, 1.4, 1.6]}, "seebeck_mass_in_electron_masses": {"300 K": [1.8, 1.8, 1.9, 2.0], "600 K": [1.9, 1.9, 1.9, 2.0], "900 K": [2.0, 2.0, 2.0, 2.0]}, "highest_power_factor_over_relaxation_time_1e10_W_per_m_K2_s": {"300 K": 10, "600 K": 26, "900 K": 40}, "doping_at_that_power_factor_per_cm3": {"300 K": 2e+20, "600 K": 6e+20, "900 K": 8e+20}, "seebeck_coefficient_at_that_power_factor_microvolt_per_K": {"300 K": 138, "600 K": 142, "900 K": 162}, "gap_of_these_bands_eV": 0.41}, "ground_state": {"method": "r²SCAN", "program": "dft", "energy_above_hull_meV_per_atom": 26, "magnetic_order": "none"}, "notes_on_the_results": {"notes": ["The undoped crystal's own electrons and holes change the coefficient by 10 μV/K or more up to 10¹⁹ per cm³ at 600 K and up to 10²⁰ at 900 K, and the second set's often at heavier doping and lower temperature too. Those values, of which some even have their sign reversed, hang on the gap, and on giving electrons and holes the same relaxation time. r²SCAN usually makes a gap too narrow. HSE06 gives these bands a gap of 0.79 eV.", "The bands have a gap of 0.41 eV, against a gap of 0.42 eV without spin–orbit coupling.", "Within 0.3 eV of their top, the valence bands have maxima at Γ (one valley), at Γ (one valley, 0.03 eV lower), at Γ (one valley, 0.20 eV lower) and at M (one valley, 0.29 eV lower). Valleys with a barrier of under 15 meV between them count as one. Where two bands cross, the interpolation can make the crossing look like a valley.", "The sums count the calculated bands' states within 1.2 eV of the band edges, with BoltzTraP2's limit on the Fermi function's argument (fd._FD_XMAX) set to 60. For the second set, our script finds the mean squared velocity at each energy in bins of 0.005 meV, on up to eight randomly shifted k-meshes.", "BoltzTraP2 interpolated the bands from 260 k-points that symmetry leaves distinct, and misses further points near the edges by about 1 meV. The crystal's lattice planes lie up to 8.3 Å apart, so each k-point near a band edge was put on a line of 16 across the zone, at right angles to those planes. As a check, the sums were repeated with lines of half as many, with other random shifts. That changes the given tables of Seebeck coefficients and conductivities by 2% or less, with a coefficient's size taken as at least 86 μV/K and at most 500.", "The remaining notes are on the crystal's structure and ground state.", "The crystal lies 26 meV per atom above another structure of this formula, one built by analogy with a form of Ca₄SiP₄, in space group P-43n.", "In r²SCAN, a gap as narrow as this crystal's is often half the real one, or less."]}, "run_times": {"this_property": ["r²SCAN+SOC single point with band energies, 3 runs (18 atoms, 54 k-points): from 33 s (bands at 18 k-points) to 64 s (bands at 51 k-points) on 16 vCPUs (Intel Xeon), summing to 2.6 min.", "r²SCAN+SOC single point with band energies (18 atoms, 54 k-points, bands at 193 k-points): 3.8 min on 16 vCPUs (Intel Xeon).", "BoltzTraP2, band interpolation and Boltzmann transport, 2 runs (18 atoms, 12 bands): 9 s (260 irreducible k-points) and 9 s (170 irreducible k-points) on 4 vCPUs (AMD EPYC).", "BoltzTraP2, band interpolation and search for valleys (18 atoms, 12 bands, 73 irreducible k-points): 1 s on 4 vCPUs (AMD EPYC).", "Together these used 1.7 vCPU-hours."]}}